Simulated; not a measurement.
{"formula": "NiCo4VS8", "space_group": "R3m", "property": "vacancy", "of": {"defect": "S vacancy", "site": ["S", "9b", 0.1839, 0.8161, 0.2041], "charge": 0}, "method": {"name": "r²SCAN supercell, relaxed in a fixed cell", "program": "dft", "known_error": "In 25 pure metals the vacancy's energy was 0.3 eV from the measured one on average and up to 1.1 eV off, and five vacancies other than O's in compounds with a gap were 0.2 to 1.1 eV too low; no alloy or metallic compound was checked, and of magnetic compounds only two oxides, whose O vacancies were 0.3 and 0.9 eV too high."}, "notes": ["It is in an antiferromagnetic supercell of 112 atoms that repeats every 13.1 Å.", "In the compound the chemical potential of S is at most its element's, and wherever it is lower, the vacancy costs less by as much.", "Only the neutral defect was calculated, though in a crystal with a gap a charged one may cost less.", "An element's sites are numbered in the order in which the structure lists them.", "The remaining notes are on the crystal's structure and ground state.", "r²SCAN's large moments can open a gap in a chalcogenide or pnictide of Fe, Co or Ni that is really a metal, as FeSe is, though a real gap may also be over twice as wide.", "r²SCAN can choose the wrong magnetic order, or give one to a crystal that really has none."], "caution": "The crystal's structure or ground state is in some doubt; see the notes after the results.", "structure": {"cell": {"a": 6.792, "c": 15.789}, "sites": [["Ni", "3a", 0, 0, 0], ["Co", "3a", 0, 0, 0.2437], ["Co", "9b", 0.1697, 0.8303, 0.4551], ["V", "3a", 0, 0, 0.6521], ["S", "3a", 0, 0, 0.3834], ["S", "3a", 0, 0, 0.864], ["S", "9b", 0.1661, 0.8339, 0.7149], ["S", "9b", 0.1839, 0.8161, 0.2041]], "relaxed_in": "r²SCAN", "starting_structure": "a calculated one from the Alexandria database"}, "values": {"formation_energy_with_its_atom_put_in_its_element_eV": 2.61, "the_same_with_no_atom_moved_eV": 3.03, "element_as": "orthorhombic S₈ (space group Fddd)", "change_of_net_moment_muB": 0.0}, "ground_state": {"method": "r²SCAN", "program": "dft", "energy_above_hull_meV_per_atom": 29, "magnetic_order": "antiferromagnetic", "kind_of_order_is_decided_in_this_method": false}, "notes_on_the_results": {"notes": ["Of the sites that DFT relaxed, the cheapest is S4.", "Relaxing moves the nearest atoms: 3 Co by 0.11 to 0.34 Å outwards; 1 V by 0.13 Å outwards.", "The crystal's gap in r²SCAN is 0.15 eV, and the vacancy leaves no level deep in it, and no free electrons or holes. Its filled levels lie in the valence band or near it, so any electrons that it frees lie that low, which doesn't rule out a deep donor.", "A learned potential (PET-OMat) gave DFT its first guesses, and found no other low minimum by pushing the atoms around this vacancy. Also relaxed: another S4, 0.07 eV higher (its largest move is V's 0.15 Å); S4 from the undistorted crystal, 0.08 eV higher (its largest move is V's 0.15 Å); S1, 0.10 eV higher (its largest move is S's 0.08 Å and its highest filled level lies about 0.0 eV above the valence band); S2, 0.20 eV higher; S3 from its first guess, 0.50 eV higher; another S3 from its first guess, 0.51 eV higher; S3 from the undistorted crystal, 0.53 eV higher; another S3 from the undistorted crystal, 0.54 eV higher.", "The remaining notes are on the crystal's structure and ground state.", "The magnetic order is undecided, since the states that were compared may fill their orbitals differently."]}, "run_times": {"this_property": ["The learned potential PET-OMat, relaxations of a supercell with a vacancy (111 atoms, 6 defect positions): 2.0 min on 16 vCPUs (Intel Xeon).", "r²SCAN relaxation in a fixed cell, 13 runs (6 k-points, spin-polarised): from 2.1 min (112 atoms, 5 steps) to 10 min (111 atoms, 13 steps) on 16 vCPUs, summing to 61 min.", "r²SCAN single point, 22 runs (spin-polarised): from 47 s (28 atoms, 108 k-points) to 8.2 min (111 atoms, 3×3×3 k-mesh) on 16 vCPUs, summing to 56 min.", "Together these used 32 vCPU-hours.", "Its runs, timed or not, include those on the perfect crystal, but not any shared ones behind its element's energy."]}}